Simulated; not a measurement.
{"formula": "K3SbBr2F6", "space_group": "C2/m", "property": "band gap", "method": {"name": "HSE06, without phonons or spin–orbit coupling, but for the values that name the coupling", "program": "dft", "known_error": "In our tests on 31 oxides and halides of Zn, Cd, Ga, In, Ge, Sn or Sb, HSE06's gap was nearly always narrower than the measured one, by 0.55 eV on average."}, "notes": ["The change that spin–orbit coupling makes to the gap is from HSE06 made self-consistent with it."], "structure": {"cell": {"a": 15.821, "b": 7.642, "c": 4.993, "beta": 93.89}, "sites": [["K", "2a", 0, 0, 0], ["K", "4f", 0.25, 0.25, 0.5], ["Sb", "2d", 0, 0.5, 0.5], ["Br", "4i", 0.1972, 0, -0.0044], ["F", "4i", 0.386, 0, 0.6023], ["F", "8j", 0.0301, 0.3208, 0.75]], "relaxed_in": "r²SCAN", "starting_structure": "a calculated one from the Alexandria database"}, "values": {"band_gap_eV": 3.73, "gap_type": "direct", "valence_top_at": "Γ", "conduction_bottom_at": "Γ", "least_direct_gap_eV": 3.73, "band_gap_with_spin_orbit_eV": 3.66, "least_direct_gap_with_spin_orbit_eV": 3.66}, "ground_state": {"method": "r²SCAN", "program": "dft", "energy_above_hull_meV_per_atom": 61, "band_gap_eV": 2.97, "band_gap_with_spin_orbit_eV": 2.91, "magnetic_order": "none"}, "run_times": {"this_property": ["HSE06 single point with band energies (12 atoms, 36 k-points, bands at 4 k-points): 26 s on 16 vCPUs (Intel Xeon).", "HSE06 single point (12 atoms, 15 k-points): 25 s on 16 vCPUs (Intel Xeon).", "HSE06+SOC single point (12 atoms, 15 k-points): 19 s on 16 vCPUs (AMD EPYC).", "Together these used 19 vCPU-minutes."]}}